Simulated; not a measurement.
{"formula": "HfSi", "space_group": "Pnma", "property": "relaxed structure and ground state", "method": {"name": "vdW-DF2", "program": "VASP 6.6.1", "in_general": "The crystal is relaxed with density functional theory in VASP, a plane-wave PAW code, using vdW-DF2, a nonlocal van der Waals functional, with spin. DFT starts from a learned potential's guess (PET-MAD or PET-OMat) where that lies near the starting structure, and from the starting structure too where the guess goes far. A few collinear magnetic orders are tried wherever a moment survives, and the relaxation keeps the starting symmetry unless such an order lowers it. All this is at 0 K, for perfectly ordered crystals, without zero-point energy, spin–orbit coupling or a Hubbard U. VASP gives the energies, forces and stresses, and our own optimiser moves the atoms and the cell, with the stress corrected for the finite cutoff."}, "values": {"volume_Å3_per_atom": 18.0, "density_g_per_cm3": 9.53, "formation_energy_eV_per_atom": -0.479, "band_gap_eV": 0.0, "magnetic_order": "none"}, "structure": {"cell": {"a": 7.033, "b": 3.846, "c": 5.323}, "sites": [["Hf", "4c", 0.1758, 0.25, 0.1267], ["Si", "4c", 0.0448, 0.25, 0.6426]], "relaxed_in": "vdW-DF2", "starting_structure": "a measured one from the Crystallography Open Database", "before_relaxation": {"space_group": "Pnma", "cell": {"a": 6.889, "b": 3.772, "c": 5.223}, "sites": [["Hf", "4c", 0.178, 0.25, 0.124], ["Si", "4c", 0.04, 0.25, 0.63]]}}, "measured": ["Measured at an unlisted temperature: a = 6.889 Å, b = 3.772 Å and c = 5.223 Å (Russian Metallurgy, page 128, 1969; COD 1538648). The relaxed volume is 6.1% larger. In the measured cell, the relaxed fractional coordinates put every atom within 0.08 Å of its measured place."], "notes_on_the_results": {"notes": ["Relaxed HfSi: space group Pnma, 8 atoms in the primitive cell, 18.00 Å³ per atom, 9.53 g/cm³", "Neighbours: Hf has 7 Si at 2.74 to 2.97 Å and 6 Hf (2 at 3.41 and 4 at 3.45 Å). Si has 2 Si at 2.53 Å and 7 Hf at 2.74 to 2.97 Å.", "Formation energy: −0.479 eV per atom, from hcp Hf (space group P6_3/mmc) and Si (space group Fd-3m).", "Magnetism: no moments. No lower state came from starting with parallel spins.", "Band gap (vdW-DF2): none, as the valence and conduction bands overlap, by at least 0.55 eV. The density of states at the Fermi level, averaged over about 0.1 eV, is 0.21 per eV per atom."]}, "run_times": {"this_calculation": ["VASP, vdW-DF2 single point, 4 runs (8 atoms): from 33 s (36 k-points, spin-polarised, light settings) to 63 s (320 k-points) on 16 vCPUs (AMD EPYC), summing to 3.0 min.", "The learned potential PET-OMat, finite-difference Hessian to precondition DFT's relaxation, 2 runs (8 atoms): 8 s each on 4 vCPUs (Intel Xeon).", "VASP, vdW-DF2 relaxation, 2 runs (8 atoms): 1.9 min (120 k-points, 5 steps) and 3.4 min (320 k-points, 3 steps) on 16 vCPUs (AMD EPYC).", "VASP, vdW-DF2 single point with band energies (8 atoms, 320 k-points, bands at 695 k-points): 2.4 min on 16 vCPUs (AMD EPYC).", "Together these used 2.9 vCPU-hours."]}}